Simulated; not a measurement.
{"formula": "Al4SnO7", "space_group": "Pmn2_1", "property": "point defect", "of": {"defect": "Sn on Al's site", "site": ["Al", "4b", 0.2443, 0.6732, 0.0139]}, "method": {"name": "r²SCAN supercell at one k-point, searched from several starting structures in PBEsol, relaxed in VASP, given its energies by single points in our DFT code, corrected for its size, and set against HSE06's band edges", "program": "VASP 6.6.1 for the supercells' structures, with our DFT code for their energies, our DFT code for the band edges and the permittivity, and pydefect 0.10.1 for the correction", "known_error": "This sort of defect wasn't checked systematically, but donors' levels deeper than 0.1 eV were 0.4 eV from measured ones on average, and anion vacancies' 0.6 eV; formation energies were 0.5 eV off for Schottky and Frenkel pairs, nearly all in halides, and a like calculation of neutral oxygen vacancies was 0.8 eV off. All those tests but the oxygen vacancies' had VASP's energies for the supercells, and not our DFT code's. The cells weren't relaxed again in our DFT code, which would usually change the energies only slightly. A capture's relaxation and emission peak are more sensitive to that."}, "notes": ["The remaining notes are on the crystal's structure and ground state.", "The gap in r²SCAN is typically 20 to 30% too narrow, by our tests."], "caution": "Some of these results are doubtful; see the notes after them.", "values": {"host_band_gap_eV": 4.67, "stable_charges": [1, -1], "transition_levels": [{"charges": "+1/-1", "above_valence_band_eV": 2.69, "below_conduction_band_eV": 1.98}], "formation_energy_with_fermi_level_at_valence_band_top_eV": {"+1": -0.9, "0": 1.91, "-1": 4.47}, "formation_energy_with_fermi_level_in_mid_gap_eV": 1.43, "growth_for_these_energies": {"favours_the_defect": "most", "chemical_potentials_from_elements_at_0_K_eV": {"Sn": 0.0, "Al": -4.07}, "in_equilibrium_with": ["the phases into which the crystal would decompose, in its place", "elemental Sn", "solid Al₂O₃ from the Materials Project", "solid SnO₂ from the Materials Project"]}, "capture_of_a_carrier": {"charge_before": -1, "captures": "hole", "zero_phonon_line_eV": 2.56, "relaxation_energy_eV": null, "mean_phonon_energy_meV": null, "huang_rhys_factor": null, "classical_barrier_to_nonradiative_capture_eV": null, "emission_peak_if_radiative_eV": null, "emission_width_at_300_K_eV": null}}, "structure": {"cell": {"a": 12.64, "b": 5.177, "c": 4.966}, "sites": [["Al", "4b", 0.1207, 0.1699, 0], ["Al", "4b", 0.2443, 0.6732, 0.0139], ["Sn", "2a", 0, 0.6663, 0.3401], ["O", "2a", 0, 0.3104, 0.1005], ["O", "4b", 0.1237, 0.8375, 0.0835], ["O", "4b", 0.1479, 0.1957, 0.6646], ["O", "4b", 0.2199, 0.3643, 0.1676]], "relaxed_in": "r²SCAN", "starting_structure": "a calculated one from the Alexandria database"}, "ground_state": {"method": "r²SCAN", "program": "our DFT code", "energy_above_hull_meV_per_atom": 110, "magnetic_order": "none"}, "notes_on_the_results": {"notes": ["Charges from +1 to −1 were calculated, in a supercell of 96 atoms whose images lie 10.4 Å apart. There, at one mean-value k-point, away from Γ, VASP relaxed 13 defect structures with PBEsol, and then, with r²SCAN, the best at each charge that the defect held. A relaxation stops, often at its first step in the second functional, once it is predicted to gain under 4 meV more in the first or 8 meV in the second, and that gain is counted. One that runs out of steps may have up to 50 meV left. The size correction (after Kumagai and Oba) uses a static permittivity of 5.7 to 8.5 by axis. Of two sites it is on the one that is lowest at a charge of +1, by 0.24 eV in PBEsol. Its other charges were started only there, and on another site its levels may differ.", "Aligned by the mean electrostatic potential, HSE06's valence-band top lies 0.50 eV below r²SCAN's, and its conduction-band bottom 0.22 eV above r²SCAN's, whose gap is 3.95 eV with the supercell's settings. These values leave out spin–orbit coupling, which narrows the ground state's gap by 0.02 eV. Unless it is said below, a deep level stays put while those edges move, so its depth changes by that edge's shift.", "The formation energies and levels are from single points in our DFT code with r²SCAN, at the same k-point, on the structures that VASP relaxed: the perfect cell's and the defect's at charges of +1, 0 and −1. The elements' energies are our DFT code's too, as the chemical potentials are. The structures, the spins, the orbitals that decide which states count and the relaxation that follows a capture are VASP's. So are r²SCAN's own gap and band edges above, and the energy by which the perfect crystal traps a carrier, which therefore compares only roughly with the energies here.", "The level (+1/−1) takes more than one electron at once (negative U), and there the charge 0 lies 0.12 eV higher.", "At a charge of +1, it has 6 O at 1.96 to 2.38 Å, where Al had 4 O at 1.70 to 1.80 Å, and lies 0.4 Å off the site, and 2 O atoms have moved 0.8 Å towards the defect's site. At a charge of −1, it has 3 O at 2.04 to 2.14 Å, where Al had 4 O at 1.70 to 1.80 Å (of which 1 O is now 2.99 Å away), and lies 0.5 Å off the site, and one O atom has moved 1.5 Å away from the defect's site.", "These energies put the crystal 110 meV per atom above its competing phases of other formulas, so it is taken as level with them, which narrows the chemical potentials' range or fixes them.", "At a charge of −1 the defect can capture a hole from the valence-band top, which frees 2.56 eV. The energy that the atoms then give to phonons is uncertain, since before they move the captured carrier may lie partly in a band, so it isn't given, and nor is what follows from it. Any error in HSE06's gap passes into these energies. This capture is at the level (0/−1), 2.56 eV above the valence-band top and 2.10 eV below the conduction-band bottom. That isn't among the levels above, since the state at a charge of 0 misses being stable by 0.12 eV where it comes nearest. In that state, with one unpaired electron and 43% of the atoms' spin on one Sn, it has 4 O at 1.97 to 2.15 Å, where Al had 4 O at 1.70 to 1.80 Å, and lies 0.4 Å off the site. The hole is taken from its band's edge, though by this method it first traps itself in this crystal, by 0.74 eV, which would lower the zero-phonon line by as much.", "O₂ is taken as no richer than at 1000 K and 1 bar, and all else is at 0 K. With the Fermi level less than 0.90 eV above the valence-band top, or less than 0.20 eV below the conduction-band bottom, its energy is below zero, so it would form until it had pushed the Fermi level back. No growth is in equilibrium with so unstable a crystal. Its own atoms' chemical potentials are on average 0.11 eV higher than those that are used, and one element's may be many times that, which would shift the formation energies, but not the levels. The supercell's shape and volume were held, and the strain around this Sn reaches its images, so the formation energies may be too high or too low.", "Only the nearest neighbours are listed, so longer bonds may be left out. HSE06 often makes so wide a gap too narrow, by a few tenths of an eV or, in the widest, by over 2 eV, so levels may lie further from one edge or both than is given, and one just inside the true gap may be missed. The edges' error also passes into the formation energies of charged states, and of those with a shallow or localised carrier."]}, "run_times": {"this_property": ["Our DFT code, r²SCAN single point (24 atoms, 32 k-points): 14 s on 4 vCPUs (AMD EPYC).", "Our DFT code, HSE06 single point with band energies (24 atoms, 18 k-points, bands at 1 k-point): 74 s on 16 vCPUs (AMD EPYC).", "Our DFT code, r²SCAN single point with band energies (24 atoms, 64 k-points, bands at 4 k-points): 19 s on 4 vCPUs (AMD EPYC).", "Our DFT code, r²SCAN DFPT Γ-point phonons, permittivity and Born charges with their ground state (24 atoms, 32 k-points, further k-points of its own for the field's response): 62 s on 16 vCPUs (AMD EPYC).", "pydefect, finite-size charge corrections, 13 runs: 2 to 4 s each on 4 vCPUs (AMD EPYC), summing to 37 s.", "Our DFT code, r²SCAN single point, 4 runs (96 atoms, 1 k-point): from 23 s (charged cell) to 62 s on 4 vCPUs (Intel Xeon), summing to 2.5 min.", "Its runs, timed or not, include those on the perfect crystal, and any on an element, but not those behind its hull of competing phases."]}}